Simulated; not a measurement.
{"formula": "MnIr5", "space_group": "Amm2", "property": "plasma frequency and Fermi velocity", "method": {"name": "r²SCAN", "program": "The DFT code and BoltzTraP2 26.3.1", "known_error": "In our tests on 28 metals, its plasma frequencies missed the measured ones by 13% in the median and were mostly too high, most of all in the magnets Fe and FeSn, at 1.7 and 2.6 times the measured."}, "notes": ["BoltzTraP2 interpolated the bands from 2510 irreducible k-points. The sums over the Fermi surface are at 300 K, without spin–orbit coupling. The plasma frequency is Drude's, unscreened. All electrons are taken to have one mean free path λ, which isn't calculated. Correlations that make electrons heavier are left out.", "These are the figures of the magnetic order that is given, and can change much with that order.", "The remaining notes are on the crystal's structure and ground state.", "r²SCAN can give a metal moments that are too large, or that the real one lacks, and can choose the wrong order."], "caution": "The crystal's structure or ground state is in some doubt; see the notes after the results.", "values": {"plasma_frequency_eV": 4.61, "rms_fermi_velocity_1e5_m_per_s": 3.53, "resistivity_times_mean_free_path_1e-16_ohm_m2": 8.85, "lowest_plasma_frequency_eV": 3.6, "highest_plasma_frequency_eV": 5.42, "resistivity_times_mean_free_path_along_best_axis_1e-16_ohm_m2": 7.09, "resistivity_times_mean_free_path_along_worst_axis_1e-16_ohm_m2": 13.7}, "structure": {"cell": {"a": 4.37, "b": 2.732, "c": 14.127}, "sites": [["Mn", "2a", 0, 0, 0], ["Ir", "2a", 0, 0, 0.3354], ["Ir", "2a", 0, 0, 0.6638], ["Ir", "2b", 0.5, 0, 0.1106], ["Ir", "2b", 0.5, 0, 0.4466], ["Ir", "2b", 0.5, 0, 0.78]], "relaxed_in": "r²SCAN", "starting_structure": "a calculated one from the Alexandria database"}, "ground_state": {"method": "r²SCAN", "program": "dft", "energy_above_hull_meV_per_atom": 76, "magnetic_order": "antiferromagnetic"}, "notes_on_the_results": {"notes": ["The plasma frequency is 5.42 eV along b, 4.63 along a and 3.60 along c, with a root mean square of 4.61. On their own k-mesh, these sums have 0.92 states per eV and atom at the Fermi level.", "The resistivity times λ is 7.09 × 10⁻¹⁶ Ω m² along b, 8.01 along a and 13.7 along c, with a harmonic mean of 8.85.", "The remaining notes are on the crystal's structure and ground state.", "Another structure of this formula, one from Alexandria in space group P2/m, lies 58 meV per atom below the crystal."]}, "run_times": {"this_property": ["r²SCAN single point with band energies, 13 runs (12 atoms, 540 k-points, spin-polarised): from 45 s (bands at 140 k-points) to 2.3 min (bands at 418 k-points) on 16 vCPUs, summing to 16 min.", "BoltzTraP2, band interpolation and Boltzmann transport, 4 runs (12 atoms, 22 bands): from 6 s (140 irreducible k-points) to 48 s (2,510 irreducible k-points) on 4 vCPUs (AMD EPYC), summing to 73 s.", "Together these used 4.4 vCPU-hours."]}}